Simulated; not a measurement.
{"formula": "LaZnFeSnO6", "space_group": "Pc", "property": "piezoelectric response", "method": {"name": "r²SCAN+U (U = 2.5 eV on Fe), from the Berry phases and stresses of strained cells, the Born charges and the vibrations at Γ, at 0 K, with those charges from Berry phases, and with the electronic permittivity in HSE06, in its magnetic order", "program": "dft", "known_error": "In our tests of r²SCAN on three crystals like wurtzite, d₃₃ was 2 to 20% from the measured one, and a soft crystal's coefficients, or those whose electrons' and atoms' parts largely cancel, can be much further off; none of those tests was on a magnet."}, "notes": ["Perturbation theory here doesn't take r²SCAN with spin, so the electronic permittivity, on which k² and g rest in part, is HSE06's. In our tests HSE06's electronic permittivity was 5% below the measured one in MnO, and 7 to 25% below PBEsol+U's in four oxides.", "The coefficients are the independent ones of one domain, in Voigt's notation, with x along a and y in the plane of a and b. e is for a held strain, and d for a free crystal. Both change sign in the inverted crystal.", "The values leave out spin–orbit coupling.", "The remaining notes are on the crystal's structure and ground state.", "In our tests on oxides, the gap in r²SCAN with a U missed measured ones by 0.5 eV on average, and was about as often too wide as too narrow.", "r²SCAN+U can choose the wrong magnetic order, or give one to a crystal that really has none."], "structure": {"cell": {"a": 5.435, "b": 5.812, "c": 9.509, "beta": 124.7}, "sites": [["La", "2a", 0, 0.1948, 0], ["Zn", "2a", 0.4967, 0.1426, 0.4953], ["Fe", "2a", 0.7396, 0.2781, 0.2526], ["Sn", "2a", 0.2272, 0.2753, 0.7436], ["O", "2a", 0.0845, 0.0501, 0.3012], ["O", "2a", 0.3831, 0.4354, 0.2058], ["O", "2a", 0.4734, 0.0683, 0.6909], ["O", "2a", 0.5629, 0.2318, 0.0017], ["O", "2a", 0.8482, 0.2219, 0.4964], ["O", "2a", 0.9741, 0.455, 0.7988]], "relaxed_in": "r²SCAN+U (U = 2.5 eV on Fe)", "starting_structure": "a calculated one from the Alexandria database"}, "values": {"largest_longitudinal_e_C_per_m2": 1.04, "largest_longitudinal_d_pC_per_N": 11.0, "largest_shear_d_pC_per_N": 27.1, "size_of_hydrostatic_d_pC_per_N": 8.1, "largest_longitudinal_g_mV_m_per_N": 61.9, "largest_thickness_coupling_k2_percent": 3.1, "largest_shear_thickness_coupling_k2_percent": 8.8, "largest_clamped_film_e31f_C_per_m2": 1.69, "largest_harvesting_figure_GPa": 16.5, "e_C_per_m2": {"e11": -0.29, "e12": 1.56, "e13": 0.05, "e15": -0.18, "e24": 0.01, "e26": 0.64, "e31": 0.06, "e32": 0.26, "e33": 0.2, "e35": -0.03}, "d_pC_per_N": {"d11": -4.1, "d12": 19.6, "d13": -7.5, "d15": -0.7, "d24": 1.4, "d26": 10.8, "d31": -0.5, "d32": 2.0, "d33": 0.1, "d35": -0.3}, "elastic_constants_GPa": {"C11": 290, "C12": 96.0, "C13": 131, "C22": 149, "C23": 127, "C33": 253, "C44": 59.4, "C55": 79.6, "C66": 60.5, "C15": -5.2, "C25": -4.7, "C35": 6.4, "C46": -6.8}}, "ground_state": {"method": "r²SCAN+U", "program": "dft", "energy_above_hull_meV_per_atom": 120, "magnetic_order": "antiferromagnetic"}, "notes_on_the_results": {"notes": ["The longitudinal e is largest in size along (x, y, z) = (0.55, 0.84, 0.00), at +1.04 C/m². Of that, −0.20 comes from the electrons with the atoms held, and +1.24 from the atoms' shifts.", "A plate's most nearly longitudinal thickness vibration has a coupling k² of up to 3.1%, with the plate's normal along (x, y, z) = (0.44, 0.89, 0.06). Along it, the static permittivity with the cell held is 18.5, and the stiffness against stretching is 175 GPa. A shear thickness vibration's k² is up to 8.8%, with the normal along (x, y, z) = (0.79, 0.58, 0.22). Its motion is along (x, y, z) = (−0.41, 0.90, −0.13), with an e of 0.94 C/m² in size and a stiffness at zero field of 54.0 GPa. The static permittivity along that normal is 19.1.", "In a film that its substrate holds in the plane, the transverse coefficient e₃₁,f, which is the charge on its faces for a stretch in the plane, is up to 1.69 C/m² in size, with the film's normal along (x, y, z) = (0.98, 0.00, 0.20). With that normal, e₃₁,f is +1.69 C/m² for a stretch along (x, y, z) = (0.00, 1.00, 0.00), against +0.29 for one across that. Of the +1.69, −0.24 comes from the electrons with the atoms held, and +1.93 from the atoms' shifts. The harvesting figure e₃₁,f²/ε is up to 16.5 GPa, with the normal along (x, y, z) = (0.98, 0.00, 0.19), where the film's relative permittivity is 19.5.", "In size, the largest longitudinal d is 11.0 pC/N, along (x, y, z) = (0.54, 0.84, 0.05). The largest voltage coefficient g of a plate with electrodes on its faces, which is d over the free crystal's permittivity, both along its normal, is 61.9 mV m/N, along (x, y, z) = (0.52, 0.85, 0.05). The largest shear coefficient of any cut is 27.1 pC/N in size, with the field along a, and the shear in the plane normal to the field. The hydrostatic coefficient, which is the polarisation that an equal pressure on all sides gives, is 8.1 pC/N in size.", "For comparison, the crystal was relaxed again and calculated wholly in PBEsol, with a U of 3.5 eV on Fe. Its volume there is 0.2% smaller. Its gap on the k-mesh is then 2.25 eV. That gives a largest longitudinal e of 1.13 C/m² and d of 17.2 pC/N. That relaxation, and any run in PBEsol with phonons or Berry phases, count in this record's times, but not in its values."]}, "run_times": {"this_property": ["r²SCAN+U finite-difference Γ-point phonons with their ground state (40 atoms, 32 k-points, spin-polarised): 48 min on 16 vCPUs (Intel Xeon).", "r²SCAN+U single point with Berry-phase polarisation, 70 runs (40 atoms, 48 k-points, spin-polarised): 21 s to 2.2 min each on 16 vCPUs, summing to 77 min.", "HSE06 single point (40 atoms, 12 k-points, spin-polarised): 74 s on 16 vCPUs (Intel Xeon).", "HSE06 DFPT permittivity and Born charges with their ground state (40 atoms, 12 k-points, further k-points of its own for the field's response, spin-polarised): 17 min on 32 vCPUs (Intel Xeon).", "PBEsol+U single point, 2 runs (40 atoms, spin-polarised): 12 s (3×3×3 k-mesh) and 40 s (100 k-points) on 16 vCPUs (Intel Xeon).", "PBEsol+U relaxation (40 atoms, 3×3×3 k-mesh, spin-polarised, 7 steps): 47 s on 16 vCPUs (Intel Xeon).", "PBEsol+U single point with band energies, 3 runs (40 atoms, 100 k-points, spin-polarised): from 49 s (bands at 10 k-points) to 2.5 min (bands at 64 k-points) on 16 vCPUs (Intel Xeon), summing to 5.7 min.", "PBEsol+U DFPT Γ-point phonons, permittivity and Born charges with their ground state (40 atoms, 32 k-points, further k-points of its own for the field's response, spin-polarised): 8.1 min on 16 vCPUs (Intel Xeon).", "PBEsol+U single point with Berry-phase polarisation, 9 runs (40 atoms, 48 k-points, spin-polarised): 15 to 62 s each on 16 vCPUs, summing to 4.1 min.", "Together these used 48 vCPU-hours."]}}